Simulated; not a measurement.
{"formula": "Na2TcI8", "space_group": "C2/m", "property": "refractive index and optical absorption", "method": {"name": "r²SCAN+rVV10 by independent particles, moved to HSE06's gap, without excitons, local fields, phonons or spin–orbit coupling", "program": "dft", "known_error": "We have no test on magnets, and in our tests on 54 other crystals with direct gaps over 1.2 eV, it missed the refractive index measured below the gap by 3% on average."}, "notes": ["In a magnet one shift for all transitions is crude, and those within an ion's own shell, which colour many such crystals, are missing. Local fields would lower the index and the absorption most for light polarised perpendicular to its layers. In our tests on four layered semiconductors, that index less the one within the layers was 0.2 to 0.6 too high, so a large birefringence may be half the real one, and a small one many times too small or of the wrong sign. If p, d or f levels of I form a band edge, spin–orbit coupling mixes them, which can brighten a weak or forbidden transition, though not one that parity forbids, and can shrink the spread between polarisations.", "Spin–orbit coupling, which is left out, may change the gap and this spectrum.", "The onsets share the error of HSE06's gap. In our one test on a magnet of a 4d or 5d metal HSE06's gap was about 2 eV wider than the measured one, and in 44 magnetic insulators of 3d metals it missed by 0.7 eV on average.", "The remaining notes are on the crystal's structure and ground state.", "Without a U, the gap in r²SCAN+rVV10 of a compound with moments on an open d shell can be several times too narrow.", "r²SCAN+rVV10 can choose the wrong magnetic order, or give one to a crystal that really has none."], "values": {"refractive_index_at_long_wavelengths": 2.34, "electronic_permittivity": 5.48, "refractive_index_at_589_nm": 3.03, "refractive_index_at_589_nm_by_polarisation": {"along b": 2.4, "at 55° from c": 2.53, "at 20° from a": 3.92}, "birefringence_at_long_wavelengths": 0.693, "birefringence_at_589_nm": 1.519, "abbe_number": null, "onset_of_direct_absorption_at_1_per_μm_eV": 2.03, "onset_above_band_gap_eV": 0.42, "onset_of_direct_absorption_at_10_per_μm_eV": 2.3, "direct_absorption_at_589_nm_per_μm": 1.7, "efficiency_of_an_ideal_solar_cell_0.5_μm_thick_by_direct_absorption_percent": 18.2}, "structure": {"cell": {"a": 12.406, "b": 11.871, "c": 7.732, "beta": 124.87}, "sites": [["Na", "4i", 0.1699, 0, 0.6197], ["Tc", "2a", 0, 0, 0], ["I", "4i", 0.2662, 0, 0.3112], ["I", "4i", 0.4236, 0, 0.0806], ["I", "8j", 0.0342, 0.1632, 0.7854]], "relaxed_in": "r²SCAN+rVV10", "starting_structure": "a calculated one from the Alexandria database"}, "ground_state": {"method": "r²SCAN+rVV10", "program": "dft", "energy_above_hull_meV_per_atom": 82, "magnetic_order": "antiferromagnetic"}, "notes_on_the_results": {"notes": ["Every transition is moved up by 0.69 eV, which makes the least direct gap 1.68 eV, as in HSE06. The band gap in HSE06 is 1.61 eV, and without phonons nothing is absorbed between the two.", "The transition across r²SCAN+rVV10's least direct gap is forbidden or nearly so: its Kane energy 2|p|²/m is under 0.01 eV. The first transition at that point whose mean Kane energy is 1 eV or more lies 1.37 eV higher.", "Direct absorption that is under 1 per μm, but can still matter in a thick piece, begins at the least direct gap of 1.68 eV.", "Some polarisation reaches 1 per μm at 1.97 eV, and at 2.12 eV all of them do, a spread of 0.14 eV. The first polarisation lies at 22° from a and the last at 58° from c, 88° apart.", "Up to 9 eV, the mean ε₂, smoothed by 0.1 eV, has peaks of 5.9 at 2.5 eV, 7.8 at 3.0 eV, 2.9 at 4.9 eV and 2.1 at 5.8 eV.", "Light of 589 nm lies above the direct gap, so the index there is the real part of a complex one, which we haven't tested and which can change fast with the wavelength. The mean index doesn't rise from 656 nm to 486, where it is 2.77 and 2.55, so it has no Abbe number.", "Sunlight (AM1.5G) offers 25.2 mA/cm² above the band gap of 1.61 eV, of which a film 500 nm thick on a mirror, with no reflection at its front, absorbs 15.2 by direct transitions. With only the radiative loss of a perfect absorber with that gap, a film's efficiency would be 18.2%."]}, "run_times": {"this_property": ["HSE06 single point with band energies (22 atoms, 6 k-points, bands at 7 k-points, spin-polarised): 1.9 min on 32 vCPUs (Intel Xeon).", "r²SCAN+rVV10 single point with independent-particle optics (22 atoms, 48 k-points, 12-point k-mesh for the optics, 333 bands, k·p interpolation between the k-points, spin-polarised): 3.9 min on 16 vCPUs (Intel Xeon).", "r²SCAN+rVV10 single point with independent-particle optics (22 atoms, 48 k-points, 1 k-point for the optics, 50 empty bands, spin-polarised): 3.6 min on 16 vCPUs (Intel Xeon).", "Together these used 3.0 vCPU-hours."]}}